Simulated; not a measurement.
{"formula": "Ti3B4", "space_group": "Immm", "property": "lattice thermal conductivity", "of": {"temperature_K": 600}, "method": {"name": "the phonons' Boltzmann equation with three-phonon, four-phonon and isotope scattering but none by electrons, and wave-like tunnelling between branches, on forces from r²SCAN", "program": "The DFT code, phono3py 4.13 and FourPhonon 1.3, with our own scripts for the force constants", "known_error": "In our test on six metals, against the lattice's part in published calculations that have the electrons' scattering, three came within 15% and three were about 2 to 4 times too high, and four carbides and nitrides that we checked for their high values were 4 to 9 times too high."}, "notes": ["The conductivity is a mean over directions, for the perfect lattice as it is at 0 K, whether or not that survives to this temperature.", "The force constants were fitted to the forces in 148 randomly displaced supercells, without the long-range forces of Born charges, which need a gap.", "In r²SCAN the crystal has no gap, or one of under 0.1 eV. Heat that electrons carry, which is most of a good metal's, is left out, and so is their scattering of phonons. In our test, InAs, InSb and black phosphorus, whose calculated gaps are under 0.1 eV, came within 13% of their measured conductivities. Cu, TiC and θ-TaN came within 15% of the lattice's part in published calculations that have that scattering, but W was 4 times as high. Al was about 2 to 3.5 times as high as published even without it.", "The strongest bonds set the cubic forces' share, which says little of a loosely held atom.", "The carriers' medians are weighted by the heat that each mode carries, and that of the free path needn't be the product of the other two. These medians follow whichever modes still carry the heat, so more scattering can raise them.", "Branches are counted from the lowest at each wavevector.", "The phonons' mesh has 1,530 wavevectors, and a listed mode's share of the heat is that of all its equivalent wavevectors together. The modes nearest Γ also stand for the longer waves that the mesh misses, so their shares, and those of the lowest frequencies, depend on the mesh.", "Tunnelling between branches is in the conductivity, and is left out of the shares of the heat and of the medians. Tunnelling isn't calculated again for any figure in grains, with one isotope or without four-phonon scattering.", "The grains' walls are taken to scatter every phonon.", "The heat capacity and the diffusivity too are the vibrations' alone.", "The supercells' electrons are smeared by 0.2 eV, which weakens any anomaly that comes from the Fermi surface.", "Wavevectors q are in the reciprocal axes of the conventional cell."], "caution": "Some of these results are doubtful; see the notes after them.", "structure": {"cell": {"a": 3.032, "b": 3.258, "c": 13.72}, "sites": [["Ti", "2a", 0, 0, 0], ["Ti", "4j", 0.5, 0, 0.1852], ["B", "4i", 0, 0, 0.4356], ["B", "4j", 0.5, 0, 0.3682]], "relaxed_in": "r²SCAN", "starting_structure": "a calculated one from the Materials Project"}, "values": {"conductivity_W_per_m_K": 38, "conductivity_by_axis_W_per_m_K": {"a": 44, "b": 39, "c": 30}, "isotopically_pure_conductivity_W_per_m_K": 40, "conductivity_in_100_nm_grains_W_per_m_K": 18, "lattice_thermal_diffusivity_mm2_per_s": 10, "isochoric_heat_capacity_MJ_per_m3_K": 3.79, "heat_carriers": {"median_free_path_nm": 130, "median_speed_km_per_s": 6.4, "median_lifetime_ps": 21, "percent_of_heat_capacity_that_carries_half_the_heat": 0.73}, "frequency_below_which_heat_is_carried_cm-1": {"50%": 142, "90%": 259}, "percent_of_heat_by_frequency_cm-1": {"0 to 100": 20, "100 to 150": 34, "150 to 200": 24, "200 to 250": 11, "250 to 300": 5, "300 to 350": 2, "over 350": 4}, "percent_of_heat_by_branch": {"1": 32, "2": 25, "3": 32, "4": 2, "5": 2, "6": 1, "7 to 21": 6}, "modes_that_carry_the_most_heat": [{"branch": 3, "at": "q = (0, 1/15, 0)", "equivalent_wavevectors": 2, "frequency_cm-1": 65, "speed_km_per_s": 9.5, "lifetime_ps": 89, "percent_of_heat": 2.9}, {"branch": 3, "at": "q = (1/17, 1/15, 1/3)", "equivalent_wavevectors": 8, "frequency_cm-1": 131, "speed_km_per_s": 10.0, "lifetime_ps": 24, "percent_of_heat": 2.9}, {"branch": 3, "at": "q = (1/17, 1/15, 0)", "equivalent_wavevectors": 4, "frequency_cm-1": 102, "speed_km_per_s": 11, "lifetime_ps": 35, "percent_of_heat": 2.5}, {"branch": 3, "at": "q = (1/17, 0, 0)", "equivalent_wavevectors": 2, "frequency_cm-1": 74, "speed_km_per_s": 11, "lifetime_ps": 53, "percent_of_heat": 2.2}, {"branch": 3, "at": "q = (0, 1/15, 1/3)", "equivalent_wavevectors": 4, "frequency_cm-1": 111, "speed_km_per_s": 10, "lifetime_ps": 31, "percent_of_heat": 2.2}, {"branch": 3, "at": "q = (1/17, 0, 1/3)", "equivalent_wavevectors": 4, "frequency_cm-1": 110, "speed_km_per_s": 10, "lifetime_ps": 25, "percent_of_heat": 1.8}, {"branch": 1, "at": "q = (1/17, 1/15, 1/3)", "equivalent_wavevectors": 8, "frequency_cm-1": 80, "speed_km_per_s": 6.4, "lifetime_ps": 34, "percent_of_heat": 1.7}, {"branch": 3, "at": "q = (0, 0, 1/3)", "equivalent_wavevectors": 2, "frequency_cm-1": 86, "speed_km_per_s": 10, "lifetime_ps": 30, "percent_of_heat": 1.5}], "heat_capacity_weighted_anharmonic_linewidth_percent_of_frequency": 0.93, "cubic_forces_at_classical_thermal_displacements_percent_of_harmonic": 17, "four_phonon_percent_of_heat_carrying_phonons_scattering": 2, "tunnelling_percent_of_conductivity": 1}, "ground_state": {"method": "r²SCAN", "program": "dft", "energy_above_hull_meV_per_atom": 0, "magnetic_order": "none"}, "notes_on_the_results": {"notes": ["Its phonons live so long that scattering by electrons, which is left out, may well dominate. So the conductivity may be several times too high, and fall too fast with temperature.", "The conductivity would be 3% higher without four-phonon scattering, and unchanged in the relaxation-time approximation.", "Our own correction for the longest sound waves, which phono3py's mesh samples poorly, gives 11% of the conductivity.", "A separate calculation of its harmonic spectrum, by frozen waves, found no imaginary mode at its own wavevectors."]}, "run_times": {"this_property": ["Drawing of randomly displaced supercells: 1 s on 4 vCPUs (AMD EPYC).", "r²SCAN single point, 140 runs: from 5 s (21 atoms, 96 k-points) to 40 s (35 atoms, 4×4×4 k-mesh) on 16 vCPUs, summing to 38 min.", "r²SCAN single point, 12 runs (21 atoms, 72 k-points): 13 to 38 s each on 4 vCPUs (AMD EPYC), summing to 3.4 min.", "phono3py and FourPhonon, phonon Boltzmann transport with three-phonon scattering and randomly sampled four-phonon processes, after a fit of force constants to given forces (7 atoms, 1,530 three-phonon q-points): 7.0 min on 16 vCPUs (AMD EPYC).", "Together these used 12 vCPU-hours."]}}